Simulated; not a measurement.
{"formula": "ZnMn4S8", "space_group": "F-43m", "property": "magnetic moments under pressure", "method": {"name": "r²SCAN, from cells of slightly less and more volume with the shape and atoms relaxed, at 0 K", "program": "dft", "known_error": "In our tests of r²SCAN on three strongly magnetic metals, the net moment's fall with pressure was within 12% of the measured one in two of them, but three times too small in YFe₂, and in 29 crystals whose d ln m/d ln V was 1 or more, another meta-GGA found no magnetic order in half, and typically differed by a factor of two in the rest."}, "notes": ["The remaining notes are on the crystal's structure and ground state.", "Without a U, r²SCAN can turn an insulating sulfide or selenide with moments into a metal, as r²SCAN did GaV₄S₈ in our tests, though most such metals had no gap in HSE06 either.", "r²SCAN can give a metal moments that are too large, or that the real one lacks, and can choose the wrong order."], "caution": "The crystal's structure or ground state is in some doubt; see the notes after the results.", "values": {"log_moment_slope_with_log_volume": 0.62, "hydrostatic_bulk_modulus_GPa": 63.8}, "structure": {"cell": {"a": 9.895}, "sites": [["Zn", "4a", 0, 0, 0], ["Mn", "16e", 0.381, 0.381, 0.381], ["S", "16e", 0.1348, 0.1348, 0.1348], ["S", "16e", 0.619, 0.619, 0.619]], "relaxed_in": "r²SCAN", "starting_structure": "a calculated one from the Alexandria database"}, "ground_state": {"method": "r²SCAN", "program": "dft", "energy_above_hull_meV_per_atom": 32, "magnetic_order": "ferromagnetic"}, "notes_on_the_results": {"notes": ["With 2% less and more volume (steps of 0.02 in ln V), and the shape and atoms relaxed, in the same magnetic order, the pressure changes by +1.33 and −1.22 GPa, which is a bulk modulus of 63.8 GPa.", "The integral of the spin density's size, which is 1.24 μB per atom, changes by −1.24% when squeezed and by +1.25% when stretched, so d ln m/d ln V is 0.62. The net moment doesn't change.", "The remaining notes are on the crystal's structure and ground state.", "Learned potentials relaxed some other structures of this formula and put them higher, and DFT didn't calculate them, so one may still be lower."]}, "run_times": {"this_property": ["r²SCAN relaxation in a fixed cell, 3 runs (13 atoms, 7×7×7 k-mesh, spin-polarised, 4 steps): 14 to 24 s each on 16 vCPUs, summing to 61 s."]}}